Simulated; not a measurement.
{"formula": "Th2In", "space_group": "I4/mcm", "property": "plasma frequency and Fermi velocity", "method": {"name": "r²SCAN", "program": "The DFT code and BoltzTraP2 26.3.1", "known_error": "In our tests on 28 metals, its plasma frequencies missed the measured ones by 13% in the median and were mostly too high, most of all in the magnets Fe and FeSn, at 1.7 and 2.6 times the measured."}, "notes": ["BoltzTraP2 interpolated the bands from 1793 irreducible k-points. The sums over the Fermi surface are at 300 K, without spin–orbit coupling. The plasma frequency is Drude's, unscreened. All electrons are taken to have one mean free path λ, which isn't calculated. Correlations that make electrons heavier are left out."], "caution": "The crystal's structure or ground state is in some doubt; see the notes after the results.", "structure": {"cell": {"a": 7.84, "c": 6.021}, "sites": [["Th", "8h", 0.1523, 0.6523, 0], ["In", "4a", 0, 0, 0.25]], "relaxed_in": "r²SCAN", "starting_structure": "a calculated one from the Materials Project"}, "values": {"plasma_frequency_eV": 3.45, "rms_fermi_velocity_1e5_m_per_s": 4.24, "resistivity_times_mean_free_path_1e-16_ohm_m2": 18.7, "lowest_plasma_frequency_eV": 3.09, "highest_plasma_frequency_eV": 4.09, "resistivity_times_mean_free_path_along_best_axis_1e-16_ohm_m2": 13.9, "resistivity_times_mean_free_path_along_worst_axis_1e-16_ohm_m2": 22.5}, "ground_state": {"method": "r²SCAN", "program": "dft", "energy_above_hull_meV_per_atom": 8, "magnetic_order": "none"}, "notes_on_the_results": {"notes": ["The plasma frequency is 3.09 eV in the ab plane and 4.09 along c, with a root mean square of 3.45. On their own k-mesh, these sums have 0.78 states per eV and atom at the Fermi level.", "The resistivity times λ is 22.5 × 10⁻¹⁶ Ω m² in the ab plane and 13.9 along c, with a harmonic mean of 18.7.", "The remaining notes are on the crystal's structure and ground state.", "Learned potentials relaxed some other structures of this formula and put them higher, and DFT didn't calculate them, so one may still be lower."]}, "run_times": {"this_property": ["r²SCAN single point with band energies, 2 runs (6 atoms, 256 k-points): 15 s (bands at 59 k-points) and 22 s (bands at 126 k-points) on 4 vCPUs (AMD EPYC).", "r²SCAN single point with band energies, 7 runs (6 atoms, 256 k-points): from 13 s (bands at 320 k-points) to 33 s (bands at 1,793 k-points) on 16 vCPUs (AMD EPYC), summing to 2.1 min.", "BoltzTraP2, band interpolation and Boltzmann transport, 5 runs (6 atoms): from 4 s (5 bands, 59 irreducible k-points) to 29 s (8 bands, 1,793 irreducible k-points) on 4 vCPUs (AMD EPYC), summing to 52 s.", "Together these used 39 vCPU-minutes."]}}